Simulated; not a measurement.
{"formula": "Y5Pd2", "space_group": "C2/c", "property": "Bader charges", "method": {"name": "r²SCAN, with Bader's analysis of the density", "program": "our DFT code", "known_error": "In our tests on over 100 crystals, our DFT code's and VASP's mean charges of an element differed by 0.01 e in the median, and by about 0.3 e at most, in perchlorates, where our DFT code's match a calculation with all the electrons."}, "notes": ["Sites are numbered by element in the order of the structure's list, and are given only where an element's atoms differ by 0.05 e or more.", "A Bader charge is not an oxidation state: in a salt it's usually smaller, and in an alloy it also counts how the atoms share the space.", "Our own script averages the atoms' charges, and gives any maximum of the density on a bond between two like atoms of a non-metal or metalloid to those atoms."], "caution": "Some of these results are doubtful; see the notes after them.", "structure": {"cell": {"a": 16.809, "b": 6.553, "c": 7.047, "beta": 96.56}, "sites": [["Y", "4e", 0, 0.0676, 0.25], ["Y", "8f", 0.0958, 0.3906, 0.925], ["Y", "8f", 0.2185, 0.064, 0.3122], ["Pd", "8f", 0.1104, 0.2024, 0.5689]], "relaxed_in": "r²SCAN", "starting_structure": "a calculated one from the Alexandria database"}, "values": {"mean_charges_e": null}, "ground_state": {"method": "r²SCAN", "program": "our DFT code", "energy_above_hull_meV_per_atom": 12, "magnetic_order": "ferromagnetic", "kind_of_order_is_decided_in_this_method": false}, "notes_on_the_results": {"notes": ["A run for this analysis departs from the ground state's: a moment differs by 0.32 μB. So one of the two isn't converged, or they are in different states. For that reason its figures, which follow, don't count as the crystal's values.", "Bader charges, in e, as each element's mean: Y +1.14 and Pd −2.86.", "Where an element's atoms differ, their charges by site are: Y1 +1.35, Y2 +1.23 and Y3 +0.95.", "The atoms' regions have mean volumes, in Å³, of: Y 22.6 and Pd 39.9.", "The remaining notes are on the crystal's structure and ground state.", "The magnetic order is undecided, since the lowest states are too close to rank with confidence. DFT often gives a metal weak moments that the real one lacks, so this one's may not be real."]}, "run_times": {"this_property": ["Our DFT code, r²SCAN single point with Bader charges (14 atoms, 240 k-points, spin-polarised): 5.6 min on 16 vCPUs (AMD EPYC)."]}}